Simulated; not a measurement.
{"formula": "RbK2UF6", "space_group": "R3", "property": "effective masses", "method": {"name": "r²SCAN+U without spin–orbit coupling or phonons, as the bare bands' conductivity masses, averaged over each edge's carriers at 300 K", "program": "The DFT code and BoltzTraP2 26.3.1"}, "notes": ["A carrier's mass is the harmonic mean over directions.", "The distance to the next band is the least at one k-point, among the states within 0.1 eV of the edge.", "A density-of-states mass is that of one band with both spins which would hold as many carriers.", "The moments are held in their order, which a real crystal may have lost at 300 K. Another order, even of nearly the same energy, can halve or double a heavy mass.", "Values are capped at 50 mₑ. A heavier mass is only rough, and the interpolation's noise can make it far too light.", "These masses can depend strongly on the U, and with the same U two codes differed by a quarter in one of our tests. Real carriers in such a crystal may hop as small polarons, which are left out.", "In reality an actinide's 5f bands are much changed by spin–orbit coupling and by correlation, which are left out, so the figures for any edge that is made of them are only a rough guide.", "Coordinates of k are in the reciprocal axes of the conventional cell.", "The remaining notes are on the crystal's structure and ground state.", "The ground state's moments on uranium are the spins alone, without the orbital moments that spin–orbit coupling brings. The real moments on uranium, and their order, may be quite different, or they may vanish.", "In our tests on UO₂, CeO₂ and CeF₃, the gap in r²SCAN+U was about 1 to 3 eV too narrow (against the measured gaps in Chen and Kaltsoyannis, J. Phys. Chem. C 126, 11426, 2022; Lukens et al., Chemical Science, 2023; and Itoh et al., Journal of Luminescence, 2009).", "With spin–orbit coupling a gap in r²SCAN+U is usually too narrow, so it needn't be nearer the real one than the gap without.", "r²SCAN+U can choose the wrong magnetic order, or give one to a crystal that really has none."], "caution": "Some of these results are doubtful; see the notes after them.", "values": {"electron_mass_mₑ": 0.62, "electron_masses_by_direction_mₑ": {"in the ab plane": 0.63, "along c": 0.59}, "electron_density_of_states_mass_mₑ": 0.39, "effective_density_of_conduction_states_at_300_K_per_cm3": 6.2e+18, "conduction_bottom_at": "Γ", "distance_to_the_next_conduction_band_of_its_spin_eV": 1.88, "distance_to_the_conduction_bottom_of_the_other_spin_eV": 0.09, "hole_mass_mₑ": "over 50", "hole_masses_by_direction_mₑ": {"in the ab plane": "over 50", "along c": "over 50"}, "hole_density_of_states_mass_mₑ": 45, "effective_density_of_valence_states_at_300_K_per_cm3": 7.5e+21, "valence_top_at": "zone-boundary point k = (0, 0.5, 1)", "distance_to_the_next_valence_band_of_its_spin_eV": 0.01, "distance_to_the_valence_top_of_the_other_spin_eV": "over 3"}, "structure": {"cell": {"a": 6.631, "c": 16.923}, "sites": [["Rb", "3a", 0, 0, 0], ["K", "3a", 0, 0, 0.2175], ["K", "3a", 0, 0, 0.7261], ["U", "3a", 0, 0, 0.5095], ["F", "9b", 0.0398, 0.3324, 0.1151], ["F", "9b", 0.078, 0.6769, 0.2683]], "relaxed_in": "r²SCAN+U (U = 1 eV on uranium)", "starting_structure": "a calculated one from the Alexandria database"}, "ground_state": {"method": "r²SCAN+U", "program": "dft", "energy_above_hull_meV_per_atom": 57, "magnetic_order": "ferromagnetic", "kind_of_order_is_decided_in_this_method": false}, "notes_on_the_results": {"notes": ["Holes, whose edge lies at the zone-boundary point k = (0, 0.5, 1): 1700 mₑ in the ab plane and 1100 along c, with a harmonic mean of 1400. Their density-of-states mass, that of one band with both spins which would hold as many carriers as all their valleys do, is 44.6 mₑ. At the edge's own wavevector, the next band of its spin lies 0.02 eV lower. Among the states within 0.1 eV of the edge, that vertical distance falls to about 0.01 eV. The other spin's edge lies about 5.85 eV lower.", "The gap of these bands, 0.85 eV, is well under HSE06's, 1.57, so their edges may be other states than the real ones, or have other shapes.", "The remaining notes are on the crystal's structure and ground state.", "The magnetic order is undecided, since the lowest states are too close to rank with confidence."], "on_the_method": {"known_error": "We have no test on magnets or on bands as narrow as its holes', whose masses depend strongly on the functional and the U, and whose real carriers often hop as small polarons."}}, "run_times": {"this_property": ["r²SCAN+U single point with band energies, 6 runs (10 atoms, 6×6×6 k-mesh, spin-polarised): from 20 s (bands at 83 k-points) to 82 s (bands at 320 k-points) on 16 vCPUs, summing to 4.4 min.", "BoltzTraP2, band interpolation and Boltzmann transport (10 atoms, 5 bands, 187 irreducible k-points): 6 s on 4 vCPUs (Intel Xeon).", "Together these used 70 vCPU-minutes."]}}